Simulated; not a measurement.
{"formula": "C17H13N3O2S", "space_group": "P-1", "property": "refractive index and optical absorption", "method": {"name": "r²SCAN+rVV10 by independent particles, moved to HSE06's gap, without excitons, local fields, phonons or spin–orbit coupling", "program": "dft", "known_error": "In our tests on three crystals of molecules or rare-gas atoms the refractive index was 6 to 9% too high, partly because their relaxed cells are denser than the measured ones."}, "notes": ["Local fields, which are strong in a molecule or a molecular ion, would lower the index most along its bonds, and can halve the birefringence, though they hardly changed a carbonate's.", "The onsets rest on HSE06's gap, which is too narrow in such crystals, and leave out excitons, which lower a real edge and so take back much of that error, or reverse it. In our two tests, that gap lay 0.3 and 0.4 eV above the measured edge of absorption.", "Coordinates of k are in the reciprocal axes of the conventional cell.", "The remaining notes are on the crystal's structure and ground state.", "In a crystal of molecules, the gap in r²SCAN+rVV10 was typically 35 to 45% narrower than by G₀W₀ in our tests."], "values": {"refractive_index_at_long_wavelengths": 1.85, "electronic_permittivity": 3.43, "refractive_index_at_589_nm": 1.91, "refractive_index_at_589_nm_by_polarisation": {"at 24° from a": 1.66, "nearly perpendicular to the ac plane": 1.95, "at 21° from c": 2.1}, "birefringence_at_long_wavelengths": 0.39, "birefringence_at_589_nm": 0.449, "abbe_number": 18, "onset_of_direct_absorption_at_1_per_μm_eV": 3.44, "onset_above_band_gap_eV": 0.16, "onset_of_direct_absorption_at_10_per_μm_eV": 4.58, "direct_absorption_at_589_nm_per_μm": 0, "efficiency_of_an_ideal_solar_cell_0.5_μm_thick_by_direct_absorption_percent": 1.3}, "structure": {"cell": {"a": 4.215, "b": 10.375, "c": 16.237, "alpha": 87.94, "beta": 92.41, "gamma": 81.44}, "sites": [["C", "2i", 0.0392, 0.3203, 0.285], ["C", "2i", 0.0376, 0.772, 0.1167], ["C", "2i", 0.0281, 0.7681, 0.7735], ["C", "2i", 0.0632, 0.2473, 0.1459], ["C", "2i", 0.0792, 0.6863, 0.63], ["C", "2i", 0.2032, 0.4225, 0.2627], ["C", "2i", 0.2238, 0.3499, 0.124], ["C", "2i", 0.2565, 0.1476, 0.7774], ["C", "2i", 0.2829, 0.035, 0.9081], ["C", "2i", 0.2957, 0.4383, 0.1823], ["C", "2i", 0.288, 0.2824, 0.6477], ["C", "2i", 0.3522, 0.919, 0.4236], ["C", "2i", 0.3602, 0.1632, 0.6922], ["C", "2i", 0.3884, 0.0407, 0.8285], ["C", "2i", 0.4026, 0.2948, 0.5693], ["C", "2i", 0.4563, 0.9399, 0.3453], ["C", "2i", 0.477, 0.5468, 0.1599], ["H", "2i", 0.0082, 0.1807, 0.0992], ["H", "2i", 0.1594, 0.8461, 0.7558], ["H", "2i", 0.1461, 0.3653, 0.6735], ["H", "2i", 0.2586, 0.4892, 0.3093], ["H", "2i", 0.2085, 0.9977, 0.4536], ["H", "2i", 0.2782, 0.7926, 0.5523], ["H", "2i", 0.2911, 0.362, 0.0608], ["H", "2i", 0.2847, 0.4922, 0.8599], ["H", "2i", 0.35, 0.3864, 0.5337], ["H", "2i", 0.3707, 0.9523, 0.9501], ["H", "2i", 0.3955, 0.0362, 0.316], ["H", "2i", 0.5062, 0.6078, 0.212], ["H", "2i", 0.431, 0.0352, 0.1915], ["O", "2i", 0.0849, 0.5955, 0.5841], ["O", "2i", 0.1822, 0.7974, 0.6106], ["N", "2i", 0.0382, 0.2421, 0.8052], ["N", "2i", 0.0714, 0.1284, 0.9371], ["N", "2i", 0.4202, 0.8044, 0.4657], ["S", "2i", 0.3108, 0.653, 0.0726]], "relaxed_in": "r²SCAN+rVV10", "starting_structure": "a measured one from the Crystallography Open Database"}, "ground_state": {"method": "r²SCAN+rVV10", "program": "dft", "energy_above_hull_meV_per_atom": 221, "magnetic_order": "none"}, "notes_on_the_results": {"notes": ["Every transition is moved up by 0.81 eV, which makes the least direct gap 3.44 eV, as in HSE06. The band gap in HSE06 is 3.28 eV, and without phonons nothing is absorbed between the two.", "The transition across r²SCAN+rVV10's least direct gap, at the zone-boundary point k = (0, 0.5, 0), is weak: its Kane energy 2|p|²/m is 0.12 eV, as a mean over polarisations. That is summed over the 2 transitions within about 0.03 eV of the lowest. The first transition at that point whose mean Kane energy is 1 eV or more lies 1.28 eV higher.", "Some polarisation reaches 1 per μm at 3.44 eV, and at 4.33 eV all of them do, a spread of 0.89 eV. The first polarisation lies at 30° from c and the last at 41° from a, 85° apart. In between, the strongest absorption falls back to 1.4 per μm, at 4.26 eV.", "Up to 10 eV, the mean ε₂, smoothed by 0.1 eV, has 5 peaks, of which the lowest in energy and the most prominent are 0.57 at 3.8 eV, 6.0 at 5.0 eV, 3.9 at 5.8 eV and 1.6 at 7.9 eV.", "The remaining notes are on the crystal's structure and ground state.", "Its volume ends 6% smaller than in the measured structure from which it began. The calculation leaves out thermal and zero-point expansion."]}, "run_times": {"this_property": ["HSE06 single point with band energies (72 atoms, 12 k-points, bands at 4 k-points): 64 s on 32 vCPUs (Intel Xeon).", "r²SCAN+rVV10 single point with independent-particle optics (72 atoms, 28 k-points, 285 bands, k·p interpolation between the k-points): 36 s on 16 vCPUs (AMD EPYC).", "r²SCAN+rVV10 single point with independent-particle optics (72 atoms, 28 k-points, 1 k-point for the optics, 100 empty bands): 38 s on 16 vCPUs (AMD EPYC).", "Together these used 54 vCPU-minutes."]}}